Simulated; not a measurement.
{"formula": "NaCmTe2", "space_group": "R-3m", "property": "electric field gradients and quadrupole couplings", "method": {"name": "r²SCAN+rVV10", "program": "dft", "known_error": "In our tests on 74 crystals, none a known magnet or with a U, 83 quadrupole couplings lay typically 10% from the measured ones, but small ones can be far off, and in four salts with nearly degenerate d orbitals Fe's Mössbauer splittings were mostly 1.6 to 3 times too large."}, "notes": ["The gradients are for atoms at rest. Vzz is the tensor's principal value of largest size. A coupling is the size of eQVzz/h, for the isotope's tabulated quadrupole moment Q (Stone, IAEA, INDC(NDS)-0833, 2021).", "Spin–orbit coupling is left out, which can move the gradients at and beside Cm and Te. In our tests it moved some heavy elements' by next to nothing, and Bi's in Bi₂Se₃ by over half.", "The gradients are those of the magnetic state, whose order, uneven filling of the orbitals or slight distortion can give a site a gradient or an asymmetry that the structure's symmetry forbids. Where it makes a site's atoms differ, the largest is given. An NQR line leaves out the hyperfine field of that order, which would split it.", "The remaining notes are on the crystal's structure and ground state.", "Nearly all the compounds of Cm from which the hull is built are copies of like elements' compounds, so a missing competing phase is likelier than usual.", "The gap in r²SCAN+rVV10 is typically 20 to 30% too narrow, by our tests.", "With spin–orbit coupling a gap in r²SCAN+rVV10 is usually too narrow, so it needn't be nearer the real one than the gap without.", "r²SCAN+rVV10 can choose the wrong magnetic order, or give one to a crystal that really has none."], "structure": {"cell": {"a": 4.471, "c": 22.275}, "sites": [["Na", "3a", 0, 0, 0], ["Cm", "3b", 0, 0, 0.5], ["Te", "6c", 0, 0, 0.2466]], "relaxed_in": "r²SCAN+rVV10", "starting_structure": "a guess, made by putting other elements into another crystal's structure, with its cell estimated from like compounds, by learned potentials and a fit to DFT's volumes"}, "values": {"sites": {"Na": {"Vzz_1e21_V_per_m2": -0.035, "asymmetry": 0.0, "Vzz_axis": "along c", "isotope": "23Na", "quadrupole_coupling_size_MHz": 0.088, "highest_NQR_line_MHz": 0.044}, "Cm": {"Vzz_1e21_V_per_m2": null}, "Te": {"Vzz_1e21_V_per_m2": -0.27, "asymmetry": 0.17}}}, "ground_state": {"method": "r²SCAN+rVV10", "program": "dft", "energy_above_hull_meV_per_atom": 0, "magnetic_order": "antiferromagnetic"}, "notes_on_the_results": {"notes": ["In 10²¹ V/m², Vzz comes out as +0.82 (asymmetry 0.47) at Cm. That isn't given as a value, since the f shell may be partly filled, and this calculation can't be relied on for which of its orbitals are filled."]}, "run_times": {"this_property": ["r²SCAN+rVV10 single point with electric field gradients (8 atoms, 196 k-points, spin-polarised): 39 s on 16 vCPUs (Intel Xeon)."]}}